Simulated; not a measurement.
{"formula": "Sc6CrS8", "space_group": "I4/mmm", "property": "magnetic moments under pressure", "method": {"name": "r²SCAN, from cells of slightly less and more volume with the shape and atoms relaxed, at 0 K", "program": "dft", "known_error": "In our tests of r²SCAN on three strongly magnetic metals, the net moment's fall with pressure was within 12% of the measured one in two of them, but three times too small in YFe₂, and in 29 crystals whose d ln m/d ln V was 1 or more, another meta-GGA found no magnetic order in half, and typically differed by a factor of two in the rest."}, "notes": ["The remaining notes are on the crystal's structure and ground state.", "Without a U, r²SCAN can turn an insulating sulfide or selenide with moments into a metal, as r²SCAN did GaV₄S₈ in our tests, though most such metals had no gap in HSE06 either.", "r²SCAN can give a metal moments that are too large, or that the real one lacks, and can choose the wrong order.", "r²SCAN puts the magnetic metals Cr, Fe and Co too low in energy beside many of their compounds, so this crystal's energy above the hull may be too high."], "structure": {"cell": {"a": 7.304, "c": 10.435}, "sites": [["Sc", "4c", 0, 0.5, 0], ["Sc", "8f", 0.25, 0.25, 0.25], ["Cr", "2a", 0, 0, 0], ["S", "4d", 0, 0.5, 0.25], ["S", "4e", 0, 0, 0.2592], ["S", "8h", 0.2401, 0.2401, 0]], "relaxed_in": "r²SCAN", "starting_structure": "a calculated one from the Alexandria database"}, "values": {"log_moment_slope_with_log_volume": 0.15, "hydrostatic_bulk_modulus_GPa": 93.5}, "ground_state": {"method": "r²SCAN", "program": "dft", "energy_above_hull_meV_per_atom": 68, "magnetic_order": "ferromagnetic", "kind_of_order_is_decided_in_this_method": false}, "notes_on_the_results": {"notes": ["With 2% less and more volume (steps of 0.02 in ln V), and the shape and atoms relaxed, in the same magnetic order, the pressure changes by +1.95 and −1.79 GPa, which is a bulk modulus of 93.5 GPa. Each 1% of volume changes a by 0.32% and c by 0.37%.", "The integral of the spin density's size, which is 0.28 μB per atom, changes by −0.30% when squeezed and by +0.30% when stretched, so d ln m/d ln V is 0.15. The net moment changes by −0.013 and +0.012 μB per formula unit.", "The remaining notes are on the crystal's structure and ground state.", "The crystal's relaxation began in space group Fm-3m with 15 atoms in the primitive cell, and didn't keep that symmetry."]}, "run_times": {"this_property": ["r²SCAN relaxation in a fixed cell, 5 runs (15 atoms, 7×7×7 k-mesh, spin-polarised): from 14 s (1 step) to 42 s (4 steps) on 16 vCPUs, summing to 2.5 min."]}}